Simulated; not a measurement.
{"formula": "RaSr2O3", "space_group": "P-3m1", "property": "spin–orbit splittings at the band edges", "method": {"name": "r²SCAN with spin–orbit coupling", "program": "dft", "known_error": "In our tests on 11 semiconductors with no atom heavier than tellurium, r²SCAN's split-off energies were typically 5% under the measured ones (in Carrier and Wei, arXiv:cond-mat/0403409), while its gaps are usually too narrow, and its spin splittings have had only one test against measurement (Sakano et al., arXiv:1205.3005)."}, "notes": ["The bands, and so the gap, were made self-consistent with spin–orbit coupling, with no atom moved.", "The crystal has an inversion, which with time reversal keeps every level twofold, so no band's spins are split.", "The remaining notes are on the crystal's structure and ground state.", "Nearly all the compounds of Ra from which the hull is built are copies of like elements' compounds, so a missing competing phase is likelier than usual.", "The gap in r²SCAN is typically 20 to 30% too narrow, by our tests."], "structure": {"cell": {"a": 3.769, "c": 9.33}, "sites": [["Ra", "1a", 0, 0, 0], ["Sr", "2d", "1/3", "2/3", 0.3438], ["O", "1b", 0, 0, 0.5], ["O", "2d", "1/3", "2/3", 0.8121]], "relaxed_in": "r²SCAN", "starting_structure": "a guess, made by putting other elements into another crystal's structure, with its cell estimated from like compounds, by learned potentials and a fit to DFT's volumes"}, "values": {"r²SCAN_gap_without_the_coupling_eV": 3.07, "r²SCAN_gap_with_the_coupling_eV": 2.98, "valence_top_at": "M", "conduction_bottom_at": "M", "valence_split_off_energy_eV": 0.35, "valence_spin_splitting_meV": 0, "valence_spin_splitting_coefficient_α_eV_Å": 0, "conduction_spin_splitting_meV": 0, "conduction_spin_splitting_coefficient_α_eV_Å": 0}, "ground_state": {"method": "r²SCAN", "program": "dft", "energy_above_hull_meV_per_atom": 43, "magnetic_order": "none"}, "notes_on_the_results": {"notes": ["Without the coupling, the valence edge at M has three levels within 74 meV. With it, the second pair of levels there lies 76 meV lower than the first, and the third 394 meV lower. That fits one threefold level which the crystal field has split, with a split-off energy of 352 meV, though the levels' orbitals weren't examined.", "Without the coupling, the conduction edge isn't a threefold level that lies clear of the other bands, so it gets no split-off energy."]}, "run_times": {"this_property": ["r²SCAN+SOC single point with band energies (6 atoms, 72 k-points, with a search for the band edges over many further k-points): 13 s on 16 vCPUs (AMD EPYC)."]}}